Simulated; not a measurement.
{"formula": "Na3PaNp2N6", "space_group": "C2/m", "property": "effective masses", "method": {"name": "r²SCAN without spin–orbit coupling or phonons, as the bare bands' conductivity masses, averaged over each edge's carriers at 300 K", "program": "The DFT code and BoltzTraP2 26.3.1"}, "notes": ["A carrier's mass is the harmonic mean over directions.", "The distance to the next band is the least at one k-point, among the states within 0.1 eV of the edge.", "A density-of-states mass is that of one band with both spins which would hold as many carriers.", "The moments are held in their order, which a real crystal may have lost at 300 K. Another order, even of nearly the same energy, can halve or double a heavy mass.", "In reality an actinide's 5f bands are much changed by spin–orbit coupling and by correlation, which are left out, so the figures for any edge that is made of them are only a rough guide.", "Coordinates of k are in the reciprocal axes of the conventional cell.", "The remaining notes are on the crystal's structure and ground state.", "Few compounds of Pa have been made, so a missing competing phase is likelier than usual.", "A partly filled 5f shell has several states in r²SCAN, and a calculation can end in one that is up to 0.1 eV per atom above the lowest, with another gap and another ranking of the magnetic orders.", "The ground state's moments on neptunium are the spins alone, without the orbital moments that spin–orbit coupling brings. The real moments on neptunium, and their order, may be quite different, or they may vanish.", "r²SCAN puts the filled 5f levels of neptunium too high and the empty ones too low, so the real gap may be much wider than r²SCAN's.", "With spin–orbit coupling a gap in r²SCAN is usually too narrow, so it needn't be nearer the real one than the gap without.", "r²SCAN can choose the wrong magnetic order, or give one to a crystal that really has none."], "caution": "Some of these results are doubtful; see the notes after them.", "values": {"electron_mass_mₑ": 5.1, "electron_masses_by_direction_mₑ": {"at 19° from [101]": 3.2, "along b": 4.6, "at 20° from [10−1]": 16}, "electron_density_of_states_mass_mₑ": 8.7, "effective_density_of_conduction_states_at_300_K_per_cm3": 6.5e+20, "conduction_bottom_at": "zone-boundary point k = (0, 0, 0.5)", "distance_to_the_next_conduction_band_of_its_spin_eV": 0.0, "distance_to_the_conduction_bottom_of_the_other_spin_eV": 0.49, "hole_mass_mₑ": 5.7, "hole_masses_by_direction_mₑ": {"along b": 4.1, "at 6° from the normal to the ab plane": 4.4, "at 6° from a": 19}, "hole_density_of_states_mass_mₑ": 5.0, "effective_density_of_valence_states_at_300_K_per_cm3": 2.8e+20, "valence_top_at": "near k = (0.98, 0.36, −0.49)", "distance_to_the_next_valence_band_of_its_spin_eV": 0.01, "distance_to_the_valence_top_of_the_other_spin_eV": 0.39}, "structure": {"cell": {"a": 14.554, "b": 3.627, "c": 7.111, "beta": 102.93}, "sites": [["Na", "2a", 0, 0, 0], ["Na", "4i", 0.3291, 0, 0.663], ["Pa", "2c", 0, 0, 0.5], ["Np", "4i", 0.3314, 0, 0.1674], ["N", "4i", 0.1491, 0, 0.6094], ["N", "4i", 0.1891, 0, 0.0667], ["N", "4i", 0.4777, 0, 0.2718]], "relaxed_in": "r²SCAN", "starting_structure": "a calculated one from the Alexandria database"}, "ground_state": {"method": "r²SCAN", "program": "dft", "energy_above_hull_meV_per_atom": null, "magnetic_order": "ferromagnetic", "kind_of_order_is_decided_in_this_method": false}, "notes_on_the_results": {"notes": ["HSE06 puts the valence top at zone-boundary point k = (0.5, 0.5, −0.5), so the holes' masses may differ from these.", "The gap of these bands, 0.97 eV, is well under HSE06's, 2.26, so their edges may be other states than the real ones, or have other shapes.", "The remaining notes are on the crystal's structure and ground state.", "The magnetic order is undecided, since the lowest states are too close to rank with confidence.", "The gap depends on the order: in r²SCAN and on the same k-points, another state, with opposed spins and no net moment, has a gap that is 0.12 eV wider.", "A run with spin–orbit coupling can settle in several states, so it was started both afresh and from the saved density of a run without the coupling. The start from the density gives the values with the coupling, since it ended 62 meV per Np atom below the fresh start, which had a gap of 0.39 eV. These starts can't rule out a still lower state. Each run that read the density was on the DFT code, and its time includes a repeat of the run that saved it."], "on_the_method": {"known_error": "We have no test on magnets or on bands as narrow as its electrons' and holes', whose masses depend strongly on the functional, and whose real carriers often hop as small polarons."}}, "run_times": {"this_property": ["r²SCAN single point with band energies, 6 runs (12 atoms, 288 k-points, spin-polarised): from 55 s (bands at 320 k-points) to 2.3 min (bands at 276 k-points) on 16 vCPUs, summing to 9.7 min.", "BoltzTraP2, band interpolation and Boltzmann transport (12 atoms, 11 bands, 588 irreducible k-points): 11 s on 4 vCPUs (AMD EPYC).", "Together these used 2.6 vCPU-hours."]}}